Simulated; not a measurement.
{"formula": "FePd7Cu4", "space_group": "P-3m1", "property": "electric field gradients and quadrupole couplings", "method": {"name": "r²SCAN", "program": "our DFT code", "known_error": "In our tests on 74 crystals, none a known magnet or with a U, 83 quadrupole couplings lay typically 10% from the measured ones, but small ones can be far off, and in four salts with nearly degenerate d orbitals Fe's Mössbauer splittings were mostly 1.6 to 3 times too large."}, "notes": ["The gradients are for atoms at rest. Vzz is the tensor's principal value of largest size. A coupling is the size of eQVzz/h, for the isotope's tabulated quadrupole moment Q (Stone, IAEA, INDC(NDS)-0833, 2021). A site's number counts its element's sites in the structure's order.", "The gradients are those of the magnetic state, whose order, uneven filling of the orbitals or slight distortion can give a site a gradient or an asymmetry that the structure's symmetry forbids. Where it makes a site's atoms differ, the largest is given. An NQR line leaves out the hyperfine field of that order, which would split it.", "The remaining notes are on the crystal's structure and ground state.", "r²SCAN puts the magnetic metals Cr, Fe and Co too low in energy beside many of their compounds, so one that has been made can seem unstable, most of all where that element is among its competing phases.", "r²SCAN can give a metal moments that are too large, or that the real one lacks, and can choose the wrong order."], "caution": "Some of these results are doubtful; see the notes after them.", "values": {"sites": {"Fe": {"Vzz_1e21_V_per_m2": -2.22, "asymmetry": 0.0}, "Pd1": {"Vzz_1e21_V_per_m2": -0.35, "asymmetry": 0.0, "isotope": "105Pd", "quadrupole_coupling_size_MHz": 5.66, "highest_NQR_line_MHz": 1.7}, "Pd2": {"Vzz_1e21_V_per_m2": 3.8, "asymmetry": 0.0, "isotope": "105Pd", "quadrupole_coupling_size_MHz": 60.7, "highest_NQR_line_MHz": 18.2}, "Pd3": {"Vzz_1e21_V_per_m2": -2.72, "asymmetry": 0.0, "isotope": "105Pd", "quadrupole_coupling_size_MHz": 43.4, "highest_NQR_line_MHz": 13.0}, "Pd4": {"Vzz_1e21_V_per_m2": 0.16, "asymmetry": 0.0, "isotope": "105Pd", "quadrupole_coupling_size_MHz": 2.57, "highest_NQR_line_MHz": 0.771}, "Cu1": {"Vzz_1e21_V_per_m2": 0.97, "asymmetry": 0.0, "Vzz_axis": "along c (along its bonds to Cu and Pd)", "isotope": "63Cu", "quadrupole_coupling_size_MHz": 5.17, "highest_NQR_line_MHz": 2.58}, "Cu2": {"Vzz_1e21_V_per_m2": 0.66, "asymmetry": 0.0, "Vzz_axis": "along c (along its bonds to Cu and Pd)", "isotope": "63Cu", "quadrupole_coupling_size_MHz": 3.53, "highest_NQR_line_MHz": 1.77}}}, "structure": {"cell": {"a": 4.261, "c": 10.454}, "sites": [["Fe", "1a", 0, 0, 0], ["Pd", "1b", 0, 0, 0.5], ["Pd", "2c", 0, 0, 0.2377], ["Pd", "2d", "1/3", "2/3", 0.0791], ["Pd", "2d", "1/3", "2/3", 0.3464], ["Cu", "2d", "1/3", "2/3", 0.591], ["Cu", "2d", "1/3", "2/3", 0.8282]], "relaxed_in": "r²SCAN", "starting_structure": "a calculated one from the Alexandria database"}, "ground_state": {"method": "r²SCAN", "program": "our DFT code", "energy_above_hull_meV_per_atom": 48, "magnetic_order": "antiferromagnetic", "kind_of_order_is_decided_in_this_method": false}, "notes_on_the_results": {"notes": ["By Löwdin's projections, Cu1's d orbitals hold 9.77 electrons, and dxy + dx²−y² − (dxz + dyz)/2 − dz² is +0.01, with z along the axis of Vzz; Cu2's d orbitals hold 9.78 electrons, and dxy + dx²−y² − (dxz + dyz)/2 − dz² is 0.00, with z along the axis of Vzz. These counts move charge from anions to cations, so they compare only between sites with like neighbours, and to about 0.03 electron. A positive imbalance makes Vzz more positive, but uneven p orbitals, which aren't counted, often outweigh it.", "The gradient at Pd1, Pd2, Pd3 and Pd4 is what is left of large parts that cancel. In our repeats of gradients over 0.3 × 10²¹ V/m² that passed our other checks, our DFT code's and VASP's sizes differed by over a quarter at 3 of 36 sites of Pd and 12 of 55 of Pt.", "At Fe, Pd1, Pd2, Pd3 and Pd4, a coarser mesh of k-points may change the gradient by up to a quarter, or by 0.04 × 10²¹ V/m² where it is small.", "The remaining notes are on the crystal's structure and ground state.", "The magnetic order is undecided, since the lowest states are too close to rank with confidence."]}, "run_times": {"this_property": ["Our DFT code, r²SCAN single point with electric field gradients, 2 runs (24 atoms, spin-polarised): 27 s (288 k-points) and 58 s (576 k-points) on 16 vCPUs (AMD EPYC).", "Our DFT code, r²SCAN single point (24 atoms, 288 k-points, spin-polarised): 43 s on 16 vCPUs (AMD EPYC).", "Together these used 34 vCPU-minutes."]}}